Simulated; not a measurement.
{"material": "amorphous In₄₇Si₃₀Sn₂₃ oxide", "family": "amorphous oxide semiconductors", "design": {"base": "In", "second": "Sn", "second_percent": 23, "third": "Si", "third_percent": 30, "fourth": null, "fourth_percent": 0}, "nominal_atomic_percent": {"In": 17.0, "O": 63.83, "Si": 10.85, "Sn": 8.32}, "method": "One cell of this glass, which learned potentials quenched from the melt and DFT then relaxed. One cell's values scatter about the glass's. Springs kept the hot anions from pairing. So fast a quench leaves more disorder than a real glass has, and the composition may really crystallise or unmix. VASP then calculated the cells in r²SCAN+rVV10 at one k-point, without spin. A cell counts as relaxed if no force is over 0.15 eV/Å. A learned potential proposes how the ions follow a strain or a field, and directions in which it slides are pinned. That can leave one cell's modulus a fifth too high. The moduli are Voigt's averages, an upper bound. Neighbours are counted within 1.32 times the cation's usual distance to its three nearest anions, and their means are over the cations. The mean bond length averages each kind of bond's median. The formation energy is from the elements' crystals and molecules, whose runs had their own cutoff and k-meshes, with no correction. The electrons' responses are plain r²SCAN's. The spectrum is of independent electrons on a finer mesh, with the empty bands raised by HSE06's shift. Tauc's line is fitted where α is 30,000 to 200,000 per cm, and no gap is given where it ends well below the cells' lowest transitions. The index is at 633 nm, from ε∞ in a finite field, with that spectrum's dispersion.", "check_against_measurements": {"summary": "Against measurements on dense films and bulk glasses of oxides and oxynitrides, this method's mean error, and its root-mean-square error in a change, were: density 1% low and 5% (45 cases); Young's modulus 18% low and 21% (29 cases); index 1% high and 3% (34 cases); dielectric constant κ 3% low and 37% (76 cases); Tauc gap 13% low and 23% (31 cases, and 1 with no value). Over amorphous materials of all sorts, they were 1% high and 2% for 50 bond lengths, and 1% high and 13% for 53 coordination numbers. No formation energy or thermal conductivity was compared.", "properties": {"density": {"bar": "met", "least_change_taken_as_resolved": "12%"}, "Young's modulus": {"bar": "missed, with an error in a change of 21% (23% among films), against a bar of 11% and 64% for predicting no change", "least_change_taken_as_resolved": "26%"}, "refractive index": {"bar": "missed, with an error in a change of 4.1% among films, against a bar of 3.5% and 19% for predicting no change", "least_change_taken_as_resolved": "7%"}, "dielectric constant κ": {"bar": "missed, with an error in a change of 37% (45% among films), against a bar of 15% and 90% for predicting no change", "least_change_taken_as_resolved": "57%"}, "mean bond length": {"bar": "missed, with an error in a change of 2.7% among films, against a bar of 2% and 22% for predicting no change", "least_change_taken_as_resolved": "4%"}, "mean coordination number": {"bar": "missed, with an error in a change of 13% (15% among films), against a bar of 10% and 69% for predicting no change", "least_change_taken_as_resolved": "17%"}}}, "atoms_in_the_cell": {"In": 18, "O": 65, "Si": 11, "Sn": 8}, "density_g_per_cm3": 5.533, "youngs_modulus_gpa": 96.913, "mean_coordination": 5.162, "mean_bond_length_angstrom": 2.009, "formation_energy_ev_per_atom": -2.145, "bulk_modulus_gpa": 85.338, "shear_modulus_gpa": 36.969, "failures": [], "structure_from_the_learned_potential": {"cubic_cell_side_angstrom": 10.908, "positions_angstrom": {"In": [[4.557, 9.592, 1.519], [9.634, 3.232, 8.655], [9.435, 1.446, 0.98], [5.339, 2.451, 5.986], [0.617, 5.426, 0.366], [2.532, 0.886, 8.116], [10.634, 10.147, 6.367], [3.118, 2.117, 0.18], [0.967, 5.514, 4.288], [7.134, 5.147, 6.961], [8.529, 4.111, 3.097], [4.684, 8.042, 7.676], [1.947, 0.255, 2.628], [7.06, 0.867, 3.169], [5.904, 6.015, 2.238], [1.972, 2.342, 5.251], [6.338, 2.986, 0.229], [1.658, 8.047, 1.968]], "O": [[9.441, 9.249, 4.444], [5.164, 1.463, 10.056], [5.719, 7.879, 1.376], [0.728, 5.392, 6.996], [7.011, 6.108, 0.026], [0.48, 1.45, 1.893], [4.311, 4.505, 3.246], [8.674, 3.35, 6.828], [2.615, 6.348, 5.367], [6.398, 0.005, 8.201], [2.277, 5.854, 10.118], [0.45, 9.637, 2.612], [8.309, 2.41, 4.257], [6.264, 4.335, 5.264], [1.701, 3.609, 1.144], [8.424, 5.808, 8.706], [5.828, 9.891, 10.609], [0.781, 3.467, 3.813], [3.678, 5.084, 7.982], [8.319, 6.861, 6.402], [5.788, 3.451, 7.831], [9.179, 8.734, 1.717], [6.945, 9.485, 5.832], [2.994, 8.22, 0.377], [5.472, 2.041, 3.893], [7.431, 7.258, 3.69], [9.975, 1.172, 5.99], [3.952, 10.344, 8.741], [1.426, 0.362, 4.718], [0.228, 7.339, 4.998], [9.521, 5.71, 0.335], [5.5, 6.538, 6.481], [0.346, 4.083, 9.514], [4.659, 7.251, 9.647], [7.424, 1.55, 1.236], [4.641, 2.662, 1.462], [3.057, 9.355, 3.23], [10.594, 8.187, 7.627], [9.659, 5.377, 4.134], [7.321, 1.131, 6.181], [1.349, 2.539, 7.244], [1.557, 1.094, 10.085], [6.736, 8.152, 8.446], [5.872, 10.045, 3.225], [9.078, 0.233, 2.741], [5.117, 4.369, 10.224], [2.952, 2.092, 3.325], [3.279, 2.884, 9.052], [3.656, 0.894, 6.208], [0.563, 10.808, 8.205], [8.691, 8.337, 10.126], [3.276, 0.202, 1.081], [3.586, 3.623, 5.702], [6.904, 4.283, 1.969], [1.663, 9.227, 6.305], [8.754, 9.979, 7.506], [8.121, 3.721, 10.108], [4.444, 8.91, 5.786], [1.223, 6.12, 2.324], [0.318, 7.763, 0.239], [4.823, 6.948, 3.779], [10.448, 10.229, 10.789], [2.607, 7.765, 8.385], [9.826, 1.462, 9.778], [10.003, 3.428, 1.769]], "Si": [[8.299, 5.354, 10.313], [7.329, 10.538, 6.956], [4.341, 2.888, 3.019], [0.641, 3.037, 2.224], [4.568, 3.978, 8.796], [9.768, 9.704, 2.909], [3.039, 7.267, 9.939], [0.164, 0.38, 9.681], [5.319, 0.008, 9.418], [8.685, 2.052, 5.795], [9.924, 8.674, 0.245]], "Sn": [[9.165, 7.219, 4.674], [4.413, 5.415, 5.146], [3.018, 10.094, 5.187], [1.837, 4.29, 8.211], [1.312, 7.295, 6.799], [5.97, 8.434, 4.475], [6.45, 7.942, 10.429], [8.715, 7.885, 8.095]]}}, "structure_relaxed_by_dft": {"cubic_cell_side_angstrom": 10.942, "positions_angstrom": {"In": [[4.564, 9.623, 1.509], [9.671, 3.236, 8.693], [9.479, 1.456, 0.991], [5.372, 2.46, 5.995], [0.615, 5.43, 0.377], [2.548, 0.906, 8.151], [10.664, 10.171, 6.402], [3.125, 2.118, 0.196], [0.966, 5.538, 4.275], [7.175, 5.163, 6.967], [8.528, 4.111, 3.115], [4.703, 8.034, 7.686], [1.958, 0.259, 2.656], [7.091, 0.864, 3.177], [5.917, 6.05, 2.271], [1.995, 2.35, 5.279], [6.359, 3.014, 0.242], [1.661, 8.083, 1.957]], "O": [[9.481, 9.265, 4.444], [5.197, 1.467, 10.108], [5.711, 7.896, 1.37], [0.715, 5.422, 7.089], [7.035, 6.138, 0.002], [0.484, 1.456, 1.929], [4.334, 4.52, 3.268], [8.724, 3.36, 6.849], [2.608, 6.336, 5.4], [6.408, 0.008, 8.224], [2.27, 5.888, 10.151], [0.458, 9.672, 2.611], [8.344, 2.4, 4.275], [6.307, 4.348, 5.267], [1.702, 3.619, 1.16], [8.452, 5.838, 8.716], [5.844, 9.916, 10.633], [0.797, 3.48, 3.839], [3.689, 5.086, 8.009], [8.337, 6.901, 6.401], [5.804, 3.455, 7.841], [9.226, 8.747, 1.718], [6.946, 9.551, 5.823], [2.993, 8.27, 0.365], [5.497, 2.044, 3.901], [7.44, 7.3, 3.697], [10.02, 1.166, 6.007], [3.956, 10.397, 8.781], [1.439, 0.365, 4.744], [0.217, 7.341, 5.027], [9.552, 5.727, 0.32], [5.519, 6.526, 6.519], [0.355, 4.066, 9.574], [4.661, 7.286, 9.678], [7.468, 1.609, 1.268], [4.653, 2.685, 1.467], [3.071, 9.381, 3.248], [10.618, 8.208, 7.652], [9.687, 5.41, 4.093], [7.358, 1.146, 6.22], [1.378, 2.566, 7.277], [1.572, 1.076, 10.133], [6.746, 8.178, 8.463], [5.891, 10.081, 3.21], [9.102, 0.218, 2.73], [5.149, 4.387, 10.245], [2.966, 2.103, 3.343], [3.293, 2.891, 9.103], [3.669, 0.887, 6.231], [0.573, 10.854, 8.225], [8.712, 8.363, 10.151], [3.296, 0.218, 1.11], [3.62, 3.623, 5.714], [6.919, 4.329, 1.963], [1.653, 9.238, 6.312], [8.765, 10.002, 7.515], [8.139, 3.743, 10.118], [4.452, 8.929, 5.808], [1.25, 6.145, 2.321], [0.316, 7.773, 0.241], [4.829, 6.975, 3.811], [10.485, 10.24, 10.807], [2.614, 7.788, 8.401], [9.876, 1.465, 9.823], [10.035, 3.445, 1.797]], "Si": [[8.324, 5.378, 10.329], [7.339, 10.578, 6.975], [4.36, 2.899, 3.032], [0.64, 3.048, 2.247], [4.59, 3.981, 8.82], [9.804, 9.726, 2.909], [3.037, 7.303, 9.963], [0.174, 0.369, 9.717], [5.336, 0.015, 9.449], [8.727, 2.055, 5.82], [9.952, 8.69, 0.234]], "Sn": [[9.186, 7.237, 4.668], [4.425, 5.429, 5.174], [3.019, 10.115, 5.218], [1.846, 4.314, 8.275], [1.305, 7.308, 6.824], [5.975, 8.482, 4.472], [6.453, 7.962, 10.451], [8.729, 7.913, 8.11]]}}, "run_times": ["melt and quench on the learned potential PET-MAD-S 1.6 (with VASP's single points, to correct its pressure), 6 runs (97 to 102 atoms): 4,187 to 5,223 s each on 16 vCPUs (AMD EPYC).", "r²SCAN+rVV10 relaxation in VASP, 6 runs (97 to 102 atoms): 548 to 5,019 s each on 16 vCPUs (AMD EPYC).", "r²SCAN response to a field in VASP, 4 runs (97 to 102 atoms): 1,741 to 4,522 s each on 16 vCPUs (AMD EPYC).", "r²SCAN+rVV10 force constants in VASP, 4 runs (97 to 102 atoms): 1,143 to 2,133 s each on 16 vCPUs (AMD EPYC).", "r²SCAN+rVV10 elastic constants in VASP, 6 runs (97 to 102 atoms): 1,226 to 2,526 s each on 16 vCPUs (AMD EPYC).", "HSE06 levels in VASP, 4 runs (97 to 102 atoms): 263 to 354 s each on 16 vCPUs (AMD EPYC).", "r²SCAN optical spectrum in VASP, 4 runs (97 to 102 atoms): 1,806 to 2,602 s each on 16 vCPUs (AMD EPYC)."]}